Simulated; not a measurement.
{"formula": "Sc5CuAl4", "space_group": "P4/mmm", "property": "magnetic ground state among collinear orders", "method": {"name": "r²SCAN", "program": "dft", "known_error": "On metals with no moment on V to Ni or in an f shell in our tests, it told rightly whether a magnet has a net moment or is an antiferromagnet in 4 of 7, gave moments to 7 of 18 that have no magnetic order, and made weak magnets' moments several times too large. Its competing phases and elements may have used any of our builds. Put on one zero, their energies agreed within 0.13 meV per atom in nine of ten, but about one magnetic run in fifty ended in another state."}, "notes": ["The moments are spins alone, and a site's is that within a sphere whose radius is about 0.4 of its atom's shortest bond.", "A label such as Sc1 counts that element's sites, in the structure's order.", "The polarisation is averaged over about 0.1 eV."], "caution": "Some of these results are doubtful; see the notes after them.", "values": {"magnetic_order": "ferrimagnetic", "kind_of_order_is_decided_in_this_method": false, "net_moment_μB_per_formula_unit": 0.02, "magnetisation_T": 0.001, "site_moments_μB": {"Sc1": 0.18, "Sc2": -0.14, "Sc3": 0.05}, "spin_polarisation_at_fermi_level_percent": 12, "list_of_orders": [{"order": "parallel spins on Sc1 with Sc2 opposed", "energy_meV_per_magnetic_atom": 0}, {"order": "spins opposed in all of the Sc1–Sc1 pairs at 18.79 Å", "energy_meV_per_magnetic_atom": 0.4}, {"order": "no moments", "energy_meV_per_magnetic_atom": 1.8}]}, "structure": {"cell": {"a": 3.171, "c": 18.794}, "sites": [["Sc", "1a", 0, 0, 0], ["Sc", "2g", 0, 0, 0.2063], ["Sc", "2g", 0, 0, 0.4124], ["Cu", "1d", 0.5, 0.5, 0.5], ["Al", "2h", 0.5, 0.5, 0.1035], ["Al", "2h", 0.5, 0.5, 0.3103]], "relaxed_in": "r²SCAN", "starting_structure": "a calculated one from the Alexandria database"}, "ground_state": {"method": "r²SCAN", "program": "dft", "energy_above_hull_meV_per_atom": 24}, "notes_on_the_results": {"notes": ["By their coarse meshes of k-points, the list's energies can be several meV off.", "The magnetic order is undecided, since the lowest states are too close to rank with confidence. The values are for one of them. Spins are parallel out to 3.17 Å, and opposed in all of the Sc1–Sc2 pairs at 3.88 Å and in none of the Sc1–Sc1 pairs at 4.48 Å. DFT often gives a metal weak moments that the real one lacks, so this one's may not be real.", "No state is clearly lower than this one, of those found from seven collinear starts. The list's distances and energies, per magnetic atom, are from rougher runs with fewer k-points, on the structure relaxed from parallel spins. With the full k-points, and relaxed only where that promised a gain, the best other state whose large spins aren't parallel lies 0.5 meV per magnetic atom higher. One rougher run, whose opposed spins are slight within the atomic spheres, ended 0.6 meV per magnetic atom above parallel spins, and isn't counted among the other states. The atoms that count as magnetic here are 3/5 of the Sc."]}}